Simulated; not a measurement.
{"formula": "SrCaP2", "space_group": "P-62m", "property": "point defect", "of": {"defect": "S on P's site", "site": ["P", "4h", "1/3", "2/3", 0.3093]}, "method": {"name": "r²SCAN+rVV10 supercell at one k-point, searched from several starting structures in PBEsol, corrected for its size, and set against HSE06's band edges", "program": "VASP 6.6.1, with our DFT code for the band edges and the permittivity, and pydefect 0.10.1 for the correction", "known_error": "Twenty donors' levels were 0.15 eV from measured ones on average, but the seven deeper than 0.1 eV were 0.4 off and the worst 1.4, and localised holes were up to 0.8 eV too deep; formation energies were 0.5 eV off for Schottky and Frenkel pairs, nearly all in halides, and a like calculation of neutral oxygen vacancies was 0.8 eV off."}, "notes": ["Charges from +1 to −1 were calculated, in a supercell of 48 atoms whose images lie 9.8 Å apart. There, at one mean-value k-point, away from Γ, VASP relaxed eleven defect structures with PBEsol, and then, with r²SCAN+rVV10, the best at each charge that the defect held. A relaxation stops, often at its first step in the second functional, once it is predicted to gain under 4 meV more in the first or 8 meV in the second, and that gain is counted. One that runs out of steps may have up to 50 meV left. The size correction (after Kumagai and Oba) uses a static permittivity of 9.7 to 14.4 by axis. Of two sites it is on the one that is lowest at a charge of +1, by 0.10 eV in PBEsol. Its other charges were started only there, and on another site its levels may differ."], "caution": "Some of these results are doubtful; see the notes after them.", "values": {"host_band_gap_eV": 1.14, "stable_charges": [1, 0, -1], "transition_levels": [{"charges": "+1/0", "above_valence_band_eV": null, "below_conduction_band_eV": null}, {"charges": "0/-1", "above_valence_band_eV": 0.35, "below_conduction_band_eV": 0.78, "kind": "hole localised at the defect"}], "formation_energy_with_fermi_level_at_valence_band_top_eV": {"+1": 1.4, "0": 1.54, "-1": 1.89}, "formation_energy_with_fermi_level_in_mid_gap_eV": 1.32, "growth_for_these_energies": {"favours_the_defect": "most", "chemical_potentials_from_elements_at_0_K_eV": {"S": -2.96, "P": -0.52}, "in_equilibrium_with": ["solid CaP from the Materials Project", "solid SrS from the Materials Project"]}, "unpaired_electrons": {"+1": 0, "0": 1, "-1": 0}}, "structure": {"cell": {"a": 7.794, "c": 5.924}, "sites": [["Sr", "3f", 0.3618, 0, 0], ["Ca", "3g", 0.6927, 0, 0.5], ["P", "2e", 0, 0, 0.194], ["P", "4h", "1/3", "2/3", 0.3093]], "relaxed_in": "r²SCAN+rVV10", "starting_structure": "a calculated one, made by putting other elements into a structure from the Materials Project or the Crystallography Open Database and relaxing it with the learned potential PET-OMat"}, "ground_state": {"method": "r²SCAN+rVV10", "program": "our DFT code", "energy_above_hull_meV_per_atom": 0, "magnetic_order": "none"}, "notes_on_the_results": {"notes": ["Aligned by the mean electrostatic potential, HSE06's valence-band top lies 0.24 eV below r²SCAN+rVV10's, and its conduction-band bottom 0.19 eV above r²SCAN+rVV10's, whose gap is 0.71 eV with the supercell's settings. Unless it is said below, a deep level stays put while those edges move, so its depth changes by that edge's shift.", "The level (+1/0) isn't settled, since if the localised hole comes out too deep, it comes out too near the valence band. The crossing (+1/−1) doesn't depend on that, and lies 0.25 eV above the valence-band top. At the level (0/−1) the hole is localised on and around one P (one with 3 Ca and 3 Sr neighbours). Its energy is taken from the orbital that it empties, in the distorted cell with that orbital filled, since r²SCAN would spread it out, and moves with the valence-band top from r²SCAN to HSE06. In our tests holes that spread this far over their neighbours came out 0.2 to 0.3 eV too deep in a cell of the usual size.", "At a charge of +1, it has 1 P at 2.19 Å, where P had 1 P at 2.26 Å. At a charge of −1, it has 3 Sr at 2.90 Å, 3 Ca at 2.92 Å and 2 P at 3.08 to 3.23 Å, where P had 1 P at 2.26 Å, 3 Ca at 2.93 Å and 3 Sr at 3.10 Å, and lies 0.4 Å off the site. At a charge of 0 the defect has the localised hole. 41% of its orbital is on one P, with 19% on one S and 8% on another P, up to 5.6 Å away. The first P's 3 bonds to Ca, of 2.89 Å, lengthen by 0.04 Å, and its 3 bonds to Sr, of 2.91 Å, lengthen by 0.07 Å.", "The following capture's numbers are only for information, and aren't settled, since the carrier is loosely trapped, and in GaN such a one's emission came out 0.8 eV too low. At a charge of 0 the defect can capture an electron from the conduction-band bottom, which frees 0.78 eV. The atoms then move, by 2.1 amu^½ Å in mass-weighted distance, and give 0.41 eV to phonons, so the emission peaks at 0.38 eV. Of that relaxation, 0.09 eV is the correction for the cell's size, mostly for the ions' polarisation beyond it. The motion and its forces are only those within the cell. By the forces that set off that motion, the phonons' mean energy is 33 meV, and so the Huang–Rhys factor is 12. That makes the band 0.27 eV wide at half its height in the cold, and 0.36 eV at 300 K. The two states' parabolas cross 0.09 eV up, which is the classical barrier to capture without light. Any error in HSE06's gap passes into these energies.", "These numbers aren't settled, and are only for information. Counted from the valence-band top, the runs put the level (+1/0) at 0.14 eV.", "The charge 0 is stable by only 0.11 eV, which is within this method's error, so it may not be stable at all. Only the nearest neighbours are listed, so longer bonds may be left out.", "The remaining notes are on the crystal's structure and ground state.", "At its size, the gap in r²SCAN+rVV10 is typically 20 to 40% too narrow, by our tests, and can be under half the real one."]}, "run_times": {"this_property": ["Our DFT code, r²SCAN single point, 2 runs (12 atoms): 8 s (36 k-points) and 18 s (175 k-points) on 4 vCPUs (AMD EPYC).", "Our DFT code, r²SCAN single point with band energies (12 atoms, 96 k-points, bands at 65 k-points): 12 s on 16 vCPUs (AMD EPYC).", "Our DFT code, r²SCAN single point with band energies, 2 runs (12 atoms, 96 k-points): 12 s (bands at 6 k-points) and 19 s (bands at 22 k-points) on 4 vCPUs (AMD EPYC).", "Our DFT code, HSE06 single point with band energies (12 atoms, 80 k-points, bands at 6 k-points): 1.9 min on 16 vCPUs (Intel Xeon).", "Our DFT code, r²SCAN single point with band energies (12 atoms, 80 k-points, bands at 4 k-points): 12 s on 4 vCPUs (Intel Xeon).", "Our DFT code, r²SCAN DFPT Γ-point phonons, permittivity and Born charges with their ground state (12 atoms, 96 k-points, further k-points of its own for the field's response): 1.7 min on 16 vCPUs (Intel Xeon).", "pydefect, finite-size charge corrections, 24 runs: 2 to 3 s each on 4 vCPUs (AMD EPYC), summing to 56 s.", "Its runs, timed or not, include those on the perfect crystal, and any on an element, but not those behind its hull of competing phases."]}}